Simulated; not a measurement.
{"formula": "Bi2Ti4O11", "space_group": "C2/c", "property": "point defect", "of": {"defect": "Sn on Bi's site"}, "method": {"name": "r²SCAN supercell at one k-point, searched from several starting structures in PBEsol, relaxed in VASP, given its energies by single points in our DFT code, corrected for its size, and set against HSE06's band edges", "program": "VASP 6.6.1 for the supercells' structures, with our DFT code for their energies, our DFT code for the band edges and the permittivity, and pydefect 0.10.1 for the correction", "known_error": "Twenty donors' levels were 0.15 eV from measured ones on average, but the seven deeper than 0.1 eV were 0.4 off and the worst 1.4; formation energies were 0.5 eV off for Schottky and Frenkel pairs, nearly all in halides, and a like calculation of neutral oxygen vacancies was 0.8 eV off. All those tests but the oxygen vacancies' had VASP's energies for the supercells, and not our DFT code's. The cells weren't relaxed again in our DFT code, which would usually change the energies only slightly. A capture's relaxation and emission peak are more sensitive to that."}, "notes": ["Charges from +1 to −1 were calculated, in a supercell of 102 atoms whose images lie 9.3 Å apart. There, at one mean-value k-point, away from Γ, VASP relaxed nine defect structures with PBEsol, and then, with r²SCAN, the best at each charge that the defect held. A relaxation stops, often at its first step in the second functional, once it is predicted to gain under 4 meV more in the first or 8 meV in the second, and that gain is counted. One that runs out of steps may have up to 50 meV left. The size correction (after Kumagai and Oba) uses a static permittivity of 28 to 72 by axis.", "Only the nearest neighbours are listed, so longer bonds may be left out. In such a compound of Bi and Ti, HSE06's gap may be too wide as well as too narrow, and the levels' depths err with it. The edges' error also passes into the formation energies of charged states, and of those with a shallow or localised carrier."], "values": {"host_band_gap_eV": 3.6, "stable_charges": [1, -1], "transition_levels": [{"charges": "+1/-1", "above_valence_band_eV": 2.06, "below_conduction_band_eV": 1.54}], "formation_energy_with_fermi_level_at_valence_band_top_eV": {"+1": -0.5, "0": 1.73, "-1": 3.62}, "formation_energy_with_fermi_level_in_mid_gap_eV": 1.3, "growth_for_these_energies": {"favours_the_defect": "most", "chemical_potentials_from_elements_at_0_K_eV": {"Sn": -1.02, "Bi": 0.0}, "in_equilibrium_with": ["elemental Bi", "solid TiO₂ from the Materials Project", "solid SnO₂ from the Materials Project"]}, "capture_of_a_carrier": {"charge_before": -1, "captures": "hole", "zero_phonon_line_eV": 1.89, "relaxation_energy_eV": null, "mean_phonon_energy_meV": null, "huang_rhys_factor": null, "classical_barrier_to_nonradiative_capture_eV": null, "emission_peak_if_radiative_eV": null, "emission_width_at_300_K_eV": null}}, "structure": {"cell": {"a": 14.673, "b": 3.805, "c": 15, "beta": 93.01}, "sites": [["Bi", "8f", 0.1788, 0.1717, 0.3197], ["Ti", "8f", 0.0522, 0.2508, 0.6403], ["Ti", "8f", 0.1464, 0.26, 0.0171], ["O", "4e", 0, 0.7718, 0.25], ["O", "8f", 0.054, 0.2496, 0.9254], ["O", "8f", 0.0786, 0.2519, 0.1285], ["O", "8f", 0.1376, 0.2469, 0.5345], ["O", "8f", 0.1839, 0.259, 0.7228], ["O", "8f", 0.2308, 0.2335, 0.9171]], "relaxed_in": "r²SCAN", "starting_structure": "a measured one from the Crystallography Open Database"}, "ground_state": {"method": "r²SCAN", "program": "our DFT code", "energy_above_hull_meV_per_atom": 0, "magnetic_order": "none"}, "notes_on_the_results": {"notes": ["Aligned by the mean electrostatic potential, HSE06's valence-band top lies 0.57 eV below r²SCAN's, and its conduction-band bottom 0.48 eV above r²SCAN's, whose gap is 2.54 eV with the supercell's settings. These values leave out spin–orbit coupling, which hardly changes the ground state's gap. Unless it is said below, a deep level stays put while those edges move, so its depth changes by that edge's shift.", "The formation energies and levels are from single points in our DFT code with r²SCAN, at the same k-point, on the structures that VASP relaxed: the perfect cell's and the defect's at charges of +1, 0 and −1. The elements' energies are our DFT code's too, as the chemical potentials are. The structures, the spins, the orbitals that decide which states count and the relaxation that follows a capture are VASP's. So are r²SCAN's own gap and band edges above, and the energy by which the perfect crystal traps a carrier, which therefore compares only roughly with the energies here.", "The level (+1/−1) takes more than one electron at once (negative U), and there the charge 0 lies 0.17 eV higher.", "At a charge of −1, it has 4 O at 2.19 to 2.71 Å, where Bi had 4 O at 2.16 to 2.61 Å. At a charge of +1, it has 5 O at 2.00 to 2.16 Å, where Bi had 4 O at 2.16 to 2.61 Å, and lies 0.5 Å off the site.", "At a charge of −1 the defect can capture a hole from the valence-band top, which frees 1.89 eV. The energy that the atoms then give to phonons is uncertain, since before they move the captured carrier may lie partly in a band, so it isn't given, and nor is what follows from it. Any error in HSE06's gap passes into these energies. This capture is at the level (0/−1), 1.89 eV above the valence-band top and 1.71 eV below the conduction-band bottom. That isn't among the levels above, since the state at a charge of 0 misses being stable by 0.17 eV where it comes nearest. In that state, with one unpaired electron and 45% of the atoms' spin on one Sn, it has 4 O at 2.06 to 2.44 Å, where Bi had 4 O at 2.16 to 2.61 Å. The hole is taken from its band's edge, though by this method it first traps itself in this crystal, by perhaps 0.21 eV, which would lower the zero-phonon line by as much.", "O₂ is taken as no richer than at 1000 K and 1 bar, and all else is at 0 K. With the Fermi level less than 0.50 eV above the valence-band top its energy is below zero, so it would form until it had pushed the Fermi level back.", "The remaining notes are on the crystal's structure and ground state.", "Without spin–orbit coupling, a wide gap in r²SCAN of an oxide of Bi is typically within about 10% of the measured edge of absorption."]}, "run_times": {"this_property": ["Our DFT code, r²SCAN single point (34 atoms, 24 k-points): 19 s on 4 vCPUs (AMD EPYC).", "Our DFT code, HSE06 single point with band energies (34 atoms, 24 k-points, bands at 3 k-points): 5.1 min on 16 vCPUs (AMD EPYC).", "Our DFT code, r²SCAN single point with band energies (34 atoms, 54 k-points, bands at 4 k-points): 12 s on 16 vCPUs (AMD EPYC).", "Our DFT code, r²SCAN DFPT Γ-point phonons, permittivity and Born charges with their ground state (34 atoms, 48 k-points, further k-points of its own for the field's response): 2.9 min on 16 vCPUs (AMD EPYC).", "Our DFT code, r²SCAN DFPT Γ-point phonons with their ground state (34 atoms, 150 k-points): 6.1 min on 16 vCPUs (AMD EPYC).", "pydefect, finite-size charge corrections, 9 runs: 2 to 3 s each on 4 vCPUs, summing to 19 s.", "Our DFT code, r²SCAN single point, 4 runs (102 atoms, 1 k-point): from 55 s (charged cell) to 3.4 min (spin-polarised) on 4 vCPUs (Intel Xeon), summing to 7.4 min.", "Its runs, timed or not, include those on the perfect crystal, and any on an element, but not those behind its hull of competing phases."]}}